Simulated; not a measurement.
{"formula": "SmMnB4", "space_group": "Pbam", "property": "Bader charges", "method": {"name": "r²SCAN, with Bader's analysis of the density", "program": "our DFT code", "known_error": "In our tests on ten compounds of lanthanides with 4f in the core, our DFT code's charge on the lanthanide was 0.03 to 0.08 e higher than VASP's, and no other element's differed by more."}, "notes": ["A Bader charge is not an oxidation state: in a salt it's usually smaller, and in an alloy it also counts how the atoms share the space.", "Our own script averages the atoms' charges, and gives any maximum of the density on a bond between two like atoms of a non-metal or metalloid to those atoms.", "Electrons between the atoms, as in an electride, count as an atom's unless the density has a maximum there.", "The remaining notes are on the crystal's structure and ground state.", "Sm is calculated as trivalent, with its 4f electrons held in the core, so their moment and levels are left out. Its PAW file is pslibrary's, regenerated with an added f projector that was set by agreement with VASP.", "r²SCAN can give a metal moments that are too large, or that the real one lacks, and can choose the wrong order."], "caution": "The crystal's structure or ground state is in some doubt; see the notes after the results.", "structure": {"cell": {"a": 6.009, "b": 11.653, "c": 3.481}, "sites": [["Sm", "4g", 0.1259, 0.1511, 0], ["Mn", "4g", 0.132, 0.4143, 0], ["B", "4h", 0.023, 0.6893, 0.5], ["B", "4h", 0.1114, 0.5459, 0.5], ["B", "4h", 0.1395, 0.9672, 0.5], ["B", "4h", 0.218, 0.8159, 0.5]], "relaxed_in": "r²SCAN", "starting_structure": "a calculated one from the Materials Project"}, "values": {"mean_charges_e": {"Sm": 1.61, "Mn": 0.73, "B": -0.58}, "mean_basin_volumes_Å3": {"Sm": 14.8, "Mn": 9.9, "B": 9.1}}, "ground_state": {"method": "r²SCAN", "program": "our DFT code", "energy_above_hull_meV_per_atom": 0, "magnetic_order_without_4f_moments": "antiferromagnetic"}, "notes_on_the_results": {"notes": ["The remaining notes are on the crystal's structure and ground state.", "Learned potentials relaxed some other structures of this formula and put them higher, and DFT didn't calculate them, so one may still be lower."]}, "run_times": {"this_property": ["Our DFT code, r²SCAN single point with Bader charges (48 atoms, 192 k-points, spin-polarised): 2.2 min on 16 vCPUs (AMD EPYC)."]}}